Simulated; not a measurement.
{"formula": "LaYPSe", "space_group": "R3m", "property": "orbital make-up of the electronic states", "method": {"name": "r²SCAN+rVV10, with Löwdin's projections of the states", "program": "our DFT code", "known_error": "In our tests on 61 crystals, our DFT code and VASP agreed within 0.05 eV on a centre and 1 point on a share nine times in ten, but another choice of orbitals often changes a share by 10 to 60% of itself, and typically moves a centre by 0.1 eV, or by 0.3 for an early metal's d and 0.7 for a metal's p."}, "notes": ["Our DFT code projects the states on free atoms' orbitals, made orthogonal by Löwdin's method, and our own script averages over energy, so counts and shares are approximate.", "A shell's centre is the mean energy of the middle 80% of its filled states, over all its element's atoms, and its marks are the means around their 10% and 90% points. Its count includes its share of the bonds, so a formally empty shell has one too.", "Energies are from the Fermi level, and states are counted down to −12 eV, or −17 for La 5d, Y 4d, P 3p and Se 4p. A shell may have gaps between its marks, so its centre is a mean and needn't be a level. Weight in a distant band can pull a mark far out, and the centre too.", "Densities of states are of both spins, and are converged to about 5%, except beside narrow peaks and in dips. Those at the Fermi level are averaged over about 0.1 eV, so beside a steep edge they take in its tail.", "The rest of the states lies in shells that aren't named, such as most elements' outer s, or in no orbital, as between the atoms. Most metals' empty p shells aren't projected on, so their neighbours' counts and shares take in part of that weight.", "The d shells of La and Y are wide enough to take in part of the neighbours' states, so their weight in the filled states and at the Fermi level can be too high.", "The f shell of La is empty in the free atom, so its count is mixed in from other states, and its weight in the filled states and at the Fermi level depends much on the projection.", "These states are calculated without spin–orbit coupling, which would split Se 4p."], "values": {"filled_shells": {"La 5d": {"electrons_per_atom": 2.1, "centre_eV": null, "lower_mark_eV": null, "upper_mark_eV": -0.4}, "La 4f": {"electrons_per_atom": 0.2, "centre_eV": -2.51, "lower_mark_eV": -5.1, "upper_mark_eV": -0.2}, "Y 4d": {"electrons_per_atom": 2.0, "centre_eV": null, "lower_mark_eV": null, "upper_mark_eV": -0.5}, "P 3p": {"electrons_per_atom": 3.9, "centre_eV": -2.95, "lower_mark_eV": -4.1, "upper_mark_eV": -2.5}, "Se 4p": {"electrons_per_atom": 4.6, "centre_eV": -4.38, "lower_mark_eV": -5.2, "upper_mark_eV": -3.1}}, "states_at_the_fermi_level_per_eV_per_atom": 0.36, "mean_states_per_eV_per_atom_in_ranges_from_the_fermi_level": {"−1.5 to 0 eV": 0.17, "−0.3 to 0 eV": 0.34, "0 to 0.3 eV": 0.36, "0 to 1.5 eV": 0.6}, "shares_at_the_fermi_level_percent": {"La 5d": 43, "Y 4d": 35, "La 4f": 7, "Se 4p": 5, "P 3p": 5, "the rest": 5}, "states_at_the_fermi_level_per_eV_per_atom_of_its_element": {"La 5d": 0.62, "La 4f": 0.1, "Y 4d": 0.51, "P 3p": 0.067, "Se 4p": 0.07}}, "structure": {"cell": {"a": 4.13, "c": 20.675}, "sites": [["La", "3a", 0, 0, 0], ["Y", "3a", 0, 0, 0.4879], ["P", "3a", 0, 0, 0.7494], ["Se", "3a", 0, 0, 0.2385]], "relaxed_in": "r²SCAN+rVV10", "starting_structure": "a calculated one from the Alexandria database"}, "ground_state": {"method": "r²SCAN+rVV10", "program": "our DFT code", "energy_above_hull_meV_per_atom": 16, "magnetic_order": "none"}, "notes_on_the_results": {"notes": ["Part of La 5d lies far down, among the s bands, which pull its lower mark down to −9.1 eV, and can pull its centre too, which comes out at −3.40 eV, so neither is given as a value.", "Part of Y 4d lies far down, among the s bands, which pull its lower mark down to −9.4 eV, and can pull its centre too, which comes out at −3.53 eV, so neither is given as a value.", "Within 1.5 eV of the Fermi level the density of states, per eV and atom and averaged over about 0.1 eV, is highest (1.14) at the upper end of that range. Unaveraged, it is under 0.002, as in a gap or a very light band, from about −1.92 to −1.42 eV."]}, "run_times": {"this_property": ["Our DFT code, r²SCAN+rVV10 single point with density of states (4 atoms, 10×10×10 k-mesh, 19×19×19 k-mesh for the density of states): 25 s on 16 vCPUs (AMD EPYC)."]}}